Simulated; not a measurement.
{"formula": "Fr2MnCl6", "space_group": "Fm-3m", "property": "effective masses", "method": {"name": "r²SCAN+U+rVV10 without spin–orbit coupling or phonons, as the bare bands' conductivity masses, averaged over each edge's carriers at 300 K", "program": "The DFT code and BoltzTraP2 26.3.1"}, "notes": ["The distance to the next band is the least at one k-point, among the states within 0.1 eV of the edge.", "The masses are averaged over magnetic domains.", "Spin–orbit coupling on its heavy atoms can change the masses markedly.", "The moments are held in their order, which a real crystal may have lost at 300 K. Another order, even of nearly the same energy, can halve or double a heavy mass.", "These masses can depend strongly on the U, and with the same U two codes differed by a quarter in one of our tests. Real carriers in such a crystal may hop as small polarons, which are left out.", "The remaining notes are on the crystal's structure and ground state.", "Nearly all the compounds of Fr from which the hull is built are copies of like elements' compounds, so a missing competing phase is likelier than usual.", "In our tests on five chlorides and bromides, the gap in r²SCAN with a U was up to 1.5 eV too narrow.", "r²SCAN+U+rVV10 can choose the wrong magnetic order, or give one to a crystal that really has none."], "caution": "Some of these results are doubtful; see the notes after them.", "values": {"electron_mass_mₑ": 2.0, "electron_density_of_states_mass_mₑ": 2.2, "effective_density_of_conduction_states_at_300_K_per_cm3": 8.4e+19, "distance_to_the_next_conduction_band_of_its_spin_eV": 0.16, "hole_mass_mₑ": 3.4, "hole_density_of_states_mass_mₑ": 11, "effective_density_of_valence_states_at_300_K_per_cm3": 8.6e+20, "distance_to_the_next_valence_band_of_its_spin_eV": 0.0}, "structure": {"cell": {"a": 10.272}, "sites": [["Fr", "8c", 0.25, 0.25, 0.25], ["Mn", "4a", 0, 0, 0], ["Cl", "24e", 0.224, 0, 0]], "relaxed_in": "r²SCAN+U+rVV10 (U = 1.7 eV on Mn)", "starting_structure": "a guess, made by putting other elements into another crystal's structure, with its cell estimated from like compounds, by learned potentials and a fit to DFT's volumes"}, "ground_state": {"method": "r²SCAN+U+rVV10", "program": "dft", "energy_above_hull_meV_per_atom": 0, "magnetic_order": "antiferromagnetic"}, "notes_on_the_results": {"notes": ["Three bands of one spin meet at the valence top, to within 5 meV.", "The gap of these bands, 1.31 eV, is well under HSE06's, 2.25, but HSE06 can overstate the gaps of such compounds, so either may be the nearer.", "The magnetic cell is twice as large as the crystal's primitive cell. That folds the bands, so the next band can be the same one, brought from another wavevector.", "The remaining notes are on the crystal's structure and ground state.", "The spins lie 7.3 Å or more apart and hardly couple, so they would be paramagnetic at all but the lowest temperatures."], "on_the_method": {"known_error": "We have no test on magnets or on bands as narrow as its holes', whose masses depend strongly on the functional and the U, and whose real carriers often hop as small polarons."}}, "run_times": {"this_property": ["r²SCAN+U+rVV10 single point with band energies, 5 runs (18 atoms, 108 k-points, spin-polarised): from 41 s (bands at 18 k-points) to 4.2 min (bands at 320 k-points) on 16 vCPUs, summing to 11 min.", "BoltzTraP2, band interpolation and Boltzmann transport (18 atoms, 26 bands, 343 irreducible k-points): 9 s on 4 vCPUs (AMD EPYC).", "Together these used 3.0 vCPU-hours."]}}